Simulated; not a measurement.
{"film": "amorphous In–Ga–Zn oxide (In:Ga:Zn = 4:1:1)", "defect": "one F in place of an O", "series": "F atoms in place of O in amorphous In–Ga–Zn oxide (In:Ga:Zn = 4:1:1), from site to site", "method": "Plane-wave PAW DFT in our DFT code, at the one k-point (¼, ¼, ¼) and at the film's own fixed lattice. r²SCAN found the structures, with the middle of a smooth cutoff at 330 eV in the searches and then at 540 eV. HSE06, DD-PBE0 and HISS are single points at those structures, at 510 eV. DD-PBE0 has 1/ε∞ = 0.257 of exact exchange, by the film's calculated ε∞, and HISS is a double range-separated hybrid. An even number of electrons was relaxed without spin, and then tested for a lower magnetic state in r²SCAN, but not in the hybrids. \"HSE06, relaxed\" is no single point, but has each structure converged again in HSE06. At each charge DFT relaxed starting structures about the site. Where a first round of those gave a form of the wanted sort, with an even number of electrons, a learned potential proposed more. The lowest form of that sort was taken, which needn't be the lowest in the cell. Where hops were searched, it then settled, step by step, into any lower minimum that it reaches with its charge kept, either over less than 0.2 eV or, if that minimum is no hop away, by a way no higher than its lowest hop. The film wasn't annealed about it. At +1 it's the ion F⁻ at the chosen O's site, or within 2.5 Å of it. At −1, r²SCAN searched for a form that traps two further electrons on metals, of which one lies within 4.2 Å of that site or of the ion. Where there is none, or the level (+1/−1) lies over the conduction edge, it's a shallow donor as far as this search shows, and any such trap is at most metastable. Its starts had the ion at or beside its site, so that form and level are for an ion that has had no time to diffuse away. Parting into a neutral vacancy and a distant ion is often lower, and is estimated apart, where both were calculated. That adds the vacancy's formation energy to that of the added ion that is its cell's lowest in r²SCAN, with no interaction or barrier. Charge 0 wasn't searched, since all three traps of one electron that we tested gave it to the band in a larger cell. A formation energy has the Fermi level at the same method's conduction edge, counts F from ½F₂ and O from ½O₂ at rest, and has Kumagai and Oba's correction for a charge's images. A level (q/q′) is the Fermi level at which those charges' lowest forms tie. Unless they say otherwise, levels are counted from the same method's conduction edge in the perfect cell, with its atoms at rest, so a positive one is in the band. The valence edge is that cell's highest filled level, and a level under it means that the holes would rather be in the band. Two charges' forms may lie at different places, and what is calculated from both then includes the energy of that move. The edges are from a 2×2×2 mesh through Γ. Electrons that spread over more than a quarter of the atoms are the band's, and give no value. Atoms' charges and spins, lengths and harmonic wavenumbers are r²SCAN's, the last with all but the defect's own atoms held. A free energy adds the ideal gases, those atoms' modes and an O₂'s spin states, less the chosen O's three modes for each O of the film that those atoms include or replace, and no other change in the film's vibrations or edges. To see whether the glass itself had relaxed, each of r²SCAN's forms was undone and relaxed, which can miss a gain. A form one hop away wasn't, and may include one. It's the end of a hop that was recorded, and others may end lower. In, Ga and Zn count as bonded to O, F or N within 2.65, 2.35 and 2.5 Å, and to Cl within 0.35 more. Two anions are bonded within 2.1 Å, or 2.3 with Cl. A metal's count of O leaves out an added O₂. Its bond to O is broken or made if it passes that length by 0.15 Å on both sides. Coordinates are in Å from the middle of the defect's anions, or from the O that has most of a lone hole, as are a form's distances to the chosen site and to other forms. The film's change leaves out any atom that is added or taken out, with its bonds.", "film's_making": "The film is modelled by 7 cubic, periodic and stoichiometric cells of 174 atoms, with no surface and no hydrogen of their own. A learned potential cooled each from a melt, at 10 K/ps from 1,900 to 700 K, at no pressure. 1 more of this film's cells was dropped for beginning to crystallise. r²SCAN relaxed the cells to zero pressure, though a cube keeps a shear stress of about 1 GPa, and aged them: it put a vacancy (neutral, and +2) or a proton at each O, or a hydride beside each metal atom, relaxed, undid that and relaxed again, and kept any form that was over 0.04 eV lower with no O–O or metal–metal bond. A wider search can still find lower ones. A sputtered or ALD film isn't made so, and its structure may differ.", "known_errors": "At 30 sites of ten such defects in three compositions, r²SCAN's search was repeated with up to twice the starts and other random shakes. Of their 55 forms, 51 kept their energy within 0.05 eV. The other four differed by 0.3 to 0.5 eV (20 to 35% of r²SCAN's mean gap), two each way, so a search can miss a lower form. The two that fell were among the five traps beside F or Cl, so the level (+1/−1) may well be too high, there by 0.15 eV. In cells four times as large, relaxed again in r²SCAN at the lower cutoff and with no new search, 55 formation energies moved by 0.13 eV, and 39 levels by 0.12 (root mean squares; both about 9% of that gap). Those of charged added O, of two holes and of two trapped electrons moved by up to 0.5. At the same structures, 16 r²SCAN levels differed in VASP by 0.04 eV, and 47 formation energies by 0.08 (root mean squares; 3 and 6% of that gap). From each method's conduction edge, 27 two-electron levels of added O, and of N, F or Cl in an O's place, lay on average 0.60 eV higher in r²SCAN than in the RPA with G₀W₀'s edge, and 0.42 higher in HSE06 (20 and 14% of G₀W₀'s gap). DD-PBE0's and HISS's differed from the RPA's by 2 and 4% of it (root mean squares).", "lab_check": "No energy or level of this defect in an amorphous film was compared with a measurement, so those and their trends with composition are unchecked. In crystals, the enthalpies of making ZnF₂ and GaF₃ from their metals' oxides and F₂, with O₂ given off, were compared with measured ones, at 298 K and with r²SCAN's harmonic modes. HSE06's were 2.5% off (0.05 eV for each F; a root mean square), within our bar of 0.2 eV, r²SCAN's and DD-PBE0's 3%, and HISS's 6%. In crystalline In₂O₃ and ZnO, r²SCAN's search found no form that traps further electrons. That agrees with measured films of In₂O₃ and (Mg,Zn)O, in which F is a shallow donor, though most of their F gives no carrier. HSE06's gap of amorphous InGaZnO₄ is 21% under measured ones, and DD-PBE0's and HISS's are 8 to 9% over.", "cell": {"atoms": "In48 Ga12 Zn12 O102", "side_Å": 13.23, "film's_density_g/cm³": 6.37}, "site": "cell 2, site 136 (In4), an O that was chosen at random, apart from its cell's others", "that_O_in_the_perfect_film": {"its_metals_(and_how_many_O_each_has)": "In at 2.05 Å (6 O), In at 2.18 Å (6 O), In at 2.26 Å (6 O), In at 2.46 Å (6 O)", "Bader_charge_e": -1.28, "electron's_potential_energy_over_the_mean_at_O_eV": 0.35, "atoms_within_3.5_Å_of_it_xyz": "O 0.00 0.00 0.00; In -1.20 -1.21 -1.13; In 0.57 2.10 -0.14; In 2.21 -0.47 -0.10; In 0.33 -0.12 2.44; O 1.80 1.07 1.46; O 1.24 -1.80 1.42; O -1.26 2.31 0.81; O 2.06 1.16 -1.56; O 0.06 -0.69 -2.96; O -2.60 0.33 -1.63; O -0.11 -3.05 -1.17; In 0.45 1.30 -3.17; O -2.71 -1.96 0.89; In -2.91 1.88 -0.35"}, "cell's_gap_eV": {"r²SCAN": 1.15, "HSE06": 2.21, "DD-PBE0": 2.96, "HISS": 3.09, "HSE06, relaxed": 2.27}, "calculated_static_permittivity_in_the_correction": 14.0, "charges": [{"charge": "+1", "starting_structures": "26", "it_is": "a fluoride ion", "its_anions": [{"atom": "F", "its_metals_(and_how_many_O_each_has)": "In at 2.08 Å (5 O), In at 2.28 Å (5 O), In at 2.61 Å (5 O)", "Bader_charge_e": -0.8}], "from_the_chosen_site_Å": 0.2, "film's_change": {"furthest_move": "In by 0.28 Å"}, "atoms_within_3.5_Å_xyz": "F 0.00 0.00 0.00; In -1.18 -1.36 -1.05; In 0.73 2.16 -0.04; O 1.82 1.05 1.53; In 2.58 -0.41 0.08; O 1.38 -1.71 1.48; O -1.09 2.24 0.92; In 0.53 -0.16 2.73; O 2.14 1.11 -1.40; O 0.14 -0.74 -2.80; O -2.50 0.23 -1.48; O 0.02 -3.07 -1.04; In -2.77 1.81 -0.22; In 0.53 1.25 -3.06; O -2.54 -2.01 0.97; O -0.05 2.87 -1.90", "its_own_atoms'_wavenumbers_cm⁻¹": [442, 240, 158], "formation_energy_eV": {"r²SCAN": -1.81, "HSE06": -1.64, "DD-PBE0": -1.31, "HISS": -1.31, "HSE06, relaxed": -1.61}, "of_which_the_images'_correction_in_r²SCAN_eV": 0.11, "to_add_for_a_free_energy_eV": {"against": "1 bar of F₂ and 0.2 bar of O₂", "100 °C": -0.06, "250 °C": -0.09, "400 °C": -0.12}}, {"charge": "−1", "starting_structures": "39, of which 29 shared their charge with a band, or had no bond to hold it", "it_is": "a fluoride ion, with two electrons trapped near it", "its_anions": [{"atom": "F", "its_metals_(and_how_many_O_each_has)": "In at 2.15 Å (4 O), In at 2.23 Å (5 O), In at 2.25 Å (5 O)", "Bader_charge_e": -0.81}], "trapped_electrons": {"of_the_highest_filled_level": "In with 4 O has 18% (and gains 0.51 e), In with 4 O has 16% (and gains 0.43 e)", "closest_of_those_metals": "In–In at 2.95 Å, against 3.61 in the perfect film"}, "from_the_chosen_site_Å": 0.37, "film's_change": {"furthest_move": "O by 1.72 Å", "move_over_0.5_Å": "3 O", "bonds_broken": "1 In–O", "bonds_made": "1 In–O and 2 Zn–O"}, "atoms_within_3.5_Å_xyz": "F 0.00 0.00 0.00; In -1.65 -1.07 -0.88; In 2.19 -0.32 0.24; In 0.38 2.21 0.07; O 1.41 1.14 1.78; O 1.87 1.22 -1.26; O 0.99 -1.64 1.70; O -0.24 -0.62 -2.72; O -1.42 2.17 1.09; In 0.12 -0.05 2.96; O -0.50 -2.91 -0.88; In 0.29 1.33 -3.02; O 2.43 -1.84 -1.30; In -3.02 1.47 -0.31; O -0.36 2.92 -1.81; Zn 0.79 -2.42 -2.40", "its_own_atoms'_wavenumbers_cm⁻¹": [412, 279, 207], "trapped_electrons'_Kohn–Sham_level_from_the_conduction_edge_eV": {"r²SCAN": 0.09, "HSE06": -0.31, "DD-PBE0": -0.97, "HISS": -0.65, "HSE06, relaxed": -0.59}, "formation_energy_eV": {"r²SCAN": 0.68, "HSE06": 0.72, "DD-PBE0": 0.42, "HISS": 0.74, "HSE06, relaxed": 0.65}, "of_which_the_images'_correction_in_r²SCAN_eV": 0.06, "to_add_for_a_free_energy_eV": {"against": "1 bar of F₂ and 0.2 bar of O₂", "100 °C": -0.05}}], "between_the_charges'_forms_in_r²SCAN_Å": {"+1 and −1": 0.4}, "levels_from_the_conduction_edge_eV": {"(+1/−1)": {"r²SCAN": 1.24, "HSE06": 1.18, "DD-PBE0": 0.87, "HISS": 1.02, "HSE06, relaxed": 1.13}}, "stablest_of_these_charges_at_the_conduction_edge,_before_any_hop": {"r²SCAN": "+1", "HSE06": "+1", "DD-PBE0": "+1", "HISS": "+1", "HSE06, relaxed": "+1"}, "those_methods_agree_on_it": true, "formation_energy_of_this_site's_bare_vacancy,_before_any_settling_elsewhere,_by_charge_eV": {"+2": {"r²SCAN": 1.56, "HSE06": 1.89, "DD-PBE0": 2.57, "HISS": 3.05, "HSE06, relaxed": 1.96}, "0": {"r²SCAN": 3.57, "HSE06": 3.28, "DD-PBE0": 3.31, "HISS": 3.73, "HSE06, relaxed": 3.23}}, "energy_of_filling_it_from_½F₂,_with_electrons_at_the_conduction_edge_eV": {"from charge 0 to +1": {"r²SCAN": -5.38, "HSE06": -4.91, "DD-PBE0": -4.62, "HISS": -5.04, "HSE06, relaxed": -4.84}, "from charge +2 to +1": {"r²SCAN": -3.37, "HSE06": -3.53, "DD-PBE0": -3.88, "HISS": -4.36, "HSE06, relaxed": -3.57}}, "if_it_parts_into_that_vacancy_and_a_distant_ion": {"added_ions_compared_in_this_cell": 2, "formation_energy_of_the_lowest_at_−1_eV": {"r²SCAN": -2.98, "HSE06": -2.85, "DD-PBE0": -3.21, "HISS": -3.53, "HSE06, relaxed": -2.87}, "its_sum_with_the_neutral_vacancy's_eV": {"r²SCAN": 0.59, "HSE06": 0.43, "DD-PBE0": 0.1, "HISS": 0.2, "HSE06, relaxed": 0.36}, "that_sum_over_the_searched_form_at_−1_eV": {"r²SCAN": -0.09, "HSE06": -0.3, "DD-PBE0": -0.32, "HISS": -0.53, "HSE06, relaxed": -0.29}, "level_(+1/−1)_with_that_sum,_from_the_conduction_edge_eV": {"r²SCAN": 1.2, "HSE06": 1.03, "DD-PBE0": 0.71, "HISS": 0.76, "HSE06, relaxed": 0.98}}, "notes": ["At charge −1, in r²SCAN, the highest filled level lies over the conduction edge or within 0.3 eV of it, so in a larger cell the band may take its electrons.", "In r²SCAN, HSE06, DD-PBE0, HISS and relaxed HSE06 it's a shallow donor here, unless the ion can leave its site behind, and this form at −1 is at most metastable."], "note_on_the_runs": "A run of rough relaxations has up to four, with the time of all and the steps of the longest.", "run_times": ["rough r²SCAN relaxations of a search, in our DFT code, 21 runs (174 atoms): 88 to 1,518 s each on 4 vCPUs (AMD EPYC, Intel Xeon).", "relaxations with a learned potential, and not DFT (174 atoms): 10 s on one shared H100.", "r²SCAN relaxation and single point, in our DFT code, 3 runs (174 atoms): 250 to 471 s each on 8 vCPUs (AMD EPYC, Intel Xeon).", "single points in HSE06, DD-PBE0, HISS, with the search for lower states, in our DFT code, 2 runs (174 atoms): 51 to 58 s each on one H100.", "HSE06 relaxation and single point, in our DFT code, 2 runs (174 atoms): 27 to 41 s each on one H100.", "r²SCAN force constants by finite differences, in our DFT code, 3 runs (174 atoms): 231 to 507 s each on 8 vCPUs (AMD EPYC, Intel Xeon).", "the molecule F₂ in each method, with its modes, in our DFT code (2 atoms): 210 s on 8 vCPUs (Intel Xeon).", "the molecule O₂ in each method, in our DFT code (2 atoms): 58 s on one H200.", "rough r²SCAN relaxations of a search, in our DFT code (174 atoms): 57 s on 8 vCPUs (AMD EPYC).", "single points in HSE06, DD-PBE0, HISS, with the search for lower states, in our DFT code (174 atoms): 53 s on one H200.", "HSE06 relaxation and single point, in our DFT code (174 atoms): 22 s on one H200.", "single points in r²SCAN, HSE06, DD-PBE0, HISS, with the search for lower states, in our DFT code (174 atoms): 131 s on one H200.", "single points in HSE06, with the search for lower states, in our DFT code (174 atoms): 41 s on one H200."]}